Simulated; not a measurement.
{"formula": "KYGeS4", "space_group": "P2_1", "property": "Raman spectrum", "method": {"name": "harmonic modes at Γ, from force constants by displacements in r²SCAN+rVV10, and Born charges and Raman tensors by perturbation theory in r²SCAN, with Placzek's formula for a powder's areas at 532 nm and 300 K, off resonance", "program": "The DFT code, with our own scripts for the modes, their symmetries and their areas", "known_error": "In our tests on 40 insulators, half of 110 measured Raman lines were met within 1.4%, and nine in ten within 7%; the line of largest area was the one that is measured strongest in 8 of 10 crystals (whose spectra we took from memory), and no efficiency was set against a measured one."}, "notes": ["Strongest means of largest area. Widths aren't calculated, and a narrow line may stand taller.", "Only a few kinds of bond are examined in naming a mode's motion, so it may also stretch others.", "Stability away from Γ wasn't calculated.", "The remaining notes are on the crystal's structure and ground state.", "The gap in r²SCAN+rVV10 is typically 20 to 30% too narrow, by our tests."], "caution": "Some of these results are doubtful; see the notes after them.", "structure": {"cell": {"a": 6.462, "b": 6.639, "c": 8.515, "beta": 107.81}, "sites": [["K", "2a", 0.2393, 0, 0.4375], ["Y", "2a", 0.2698, 0.0158, 0.9476], ["Ge", "2a", 0.2782, 0.4812, 0.1777], ["S", "2a", 0.0667, 0.4173, 0.9247], ["S", "2a", 0.0764, 0.4787, 0.3411], ["S", "2a", 0.4717, 0.7417, 0.7773], ["S", "2a", 0.4859, 0.752, 0.2057]], "relaxed_in": "r²SCAN+rVV10", "starting_structure": "a calculated one from the Materials Project"}, "values": {"lines_allowed_by_symmetry": 39, "strongest_line_cm-1": 380, "strongest_line_percent_of_area": 18, "strongest_line_efficiency_1e-9_per_cm_per_sr": 380, "total_efficiency_1e-9_per_cm_per_sr": 2000, "lines": [{"frequency_cm-1": 74, "symmetry": "A", "area_percent_of_strongest": 2, "kinetic_energy_and_motion": "K 82%"}, {"frequency_cm-1": 77, "symmetry": "B", "area_percent_of_strongest": "<1", "kinetic_energy_and_motion": "K 64%, S 20%, Ge 15%"}, {"frequency_cm-1": 80, "symmetry": "A", "area_percent_of_strongest": 2, "kinetic_energy_and_motion": "K 70%, S 15%"}, {"frequency_cm-1": 81, "symmetry": "B", "area_percent_of_strongest": 1, "kinetic_energy_and_motion": "K 73%"}, {"frequency_cm-1": 89, "symmetry": "B", "area_percent_of_strongest": 6, "kinetic_energy_and_motion": "Ge 29%, K 29%, Y 25%"}, {"frequency_cm-1": 92, "symmetry": "A", "area_percent_of_strongest": 4, "kinetic_energy_and_motion": "Ge 33%, S 31%, Y 28%; shifts GeS₄ groups"}, {"frequency_cm-1": 97, "symmetry": "A", "area_percent_of_strongest": 10, "kinetic_energy_and_motion": "S 38%, Y 25%, K 25%"}, {"frequency_cm-1": 106, "symmetry": "A", "area_percent_of_strongest": 8, "kinetic_energy_and_motion": "S 51%, Y 37%"}, {"frequency_cm-1": 112, "symmetry": "A", "area_percent_of_strongest": 4, "kinetic_energy_and_motion": "Y 40%, K 24%, S 19%"}, {"frequency_cm-1": 115, "symmetry": "B", "area_percent_of_strongest": 12, "kinetic_energy_and_motion": "S 57%, Y 25%, K 18%"}, {"frequency_cm-1": 124, "symmetry": "A", "area_percent_of_strongest": 9, "kinetic_energy_and_motion": "S 73%; turns GeS₄ groups"}, {"frequency_cm-1": 130, "symmetry": "B", "area_percent_of_strongest": 6, "kinetic_energy_and_motion": "S 46%, Y 35%, Ge 17%"}, {"frequency_cm-1": 134, "symmetry": "A", "area_percent_of_strongest": 12, "kinetic_energy_and_motion": "K 53%, Ge 25%, S 20%"}, {"frequency_cm-1": 137, "symmetry": "B", "area_percent_of_strongest": 1, "kinetic_energy_and_motion": "K 74%"}, {"frequency_cm-1": 141, "symmetry": "B", "area_percent_of_strongest": "<1", "kinetic_energy_and_motion": "Ge 35%, Y 31%, S 23%"}, {"frequency_cm-1": 149, "symmetry": "A", "area_percent_of_strongest": 7, "kinetic_energy_and_motion": "S 66%, Ge 15%, Y 15%"}, {"frequency_cm-1": 154, "symmetry": "B", "area_percent_of_strongest": 1, "kinetic_energy_and_motion": "S 96%; turns GeS₄ groups"}, {"frequency_cm-1": 162, "symmetry": "A", "area_percent_of_strongest": "<1", "kinetic_energy_and_motion": "S 55%, Y 27%, Ge 16%"}, {"frequency_cm-1": 165, "symmetry": "B", "area_percent_of_strongest": "<1", "kinetic_energy_and_motion": "Y 58%, S 21%, Ge 20%"}, {"frequency_cm-1": 178, "symmetry": "A", "area_percent_of_strongest": 9, "kinetic_energy_and_motion": "S 55%, Y 31%; stretches Y–S"}, {"frequency_cm-1": 187, "symmetry": "B", "area_percent_of_strongest": 1, "kinetic_energy_and_motion": "S 96%; turns GeS₄ groups"}, {"frequency_cm-1": 199, "symmetry": "A", "area_percent_of_strongest": 8, "kinetic_energy_and_motion": "S 80%; stretches Y–S"}, {"frequency_cm-1": 202, "symmetry": "A", "area_percent_of_strongest": 6, "kinetic_energy_and_motion": "S 87%; stretches Y–S"}, {"frequency_cm-1": 211, "symmetry": "B", "area_percent_of_strongest": 11, "kinetic_energy_and_motion": "S 90%; bends GeS₄ groups"}, {"frequency_cm-1": 223, "symmetry": "B", "area_percent_of_strongest": 13, "kinetic_energy_and_motion": "S 85%; bends GeS₄ groups"}, {"frequency_cm-1": 235, "symmetry": "A", "area_percent_of_strongest": 28, "kinetic_energy_and_motion": "S 91%; bends GeS₄ groups"}, {"frequency_cm-1": 240, "symmetry": "B", "area_percent_of_strongest": 6, "kinetic_energy_and_motion": "S 77%; bends GeS₄ groups"}, {"frequency_cm-1": 254, "symmetry": "A", "area_percent_of_strongest": 39, "kinetic_energy_and_motion": "S 86%; bends GeS₄ groups"}, {"frequency_cm-1": 255, "symmetry": "B", "area_percent_of_strongest": 8, "kinetic_energy_and_motion": "S 82%, Y 16%; bends GeS₄ groups"}, {"frequency_cm-1": 266, "symmetry": "A", "area_percent_of_strongest": 23, "kinetic_energy_and_motion": "S 86%; bends GeS₄ groups"}, {"frequency_cm-1": 282, "symmetry": "B", "area_percent_of_strongest": 1, "kinetic_energy_and_motion": "S 86%; bends GeS₄ groups"}, {"frequency_cm-1": 380, "symmetry": "A", "area_percent_of_strongest": 100, "kinetic_energy_and_motion": "S 81%, Ge 19%; stretches Ge–S"}, {"frequency_cm-1": 382, "symmetry": "B", "area_percent_of_strongest": 63, "kinetic_energy_and_motion": "S 72%, Ge 27%; stretches Ge–S antisymmetrically"}, {"frequency_cm-1": 384, "symmetry": "A", "area_percent_of_strongest": 89, "kinetic_energy_and_motion": "S 87%; stretches Ge–S"}, {"frequency_cm-1": 388, "symmetry": "B", "area_percent_of_strongest": 5, "kinetic_energy_and_motion": "S 95%; stretches Ge–S"}, {"frequency_cm-1": 409, "symmetry": "A", "area_percent_of_strongest": 16, "kinetic_energy_and_motion": "S 68%, Ge 31%; stretches Ge–S antisymmetrically"}, {"frequency_cm-1": 415, "symmetry": "B", "area_percent_of_strongest": 2, "kinetic_energy_and_motion": "S 66%, Ge 32%; stretches Ge–S antisymmetrically"}, {"frequency_cm-1": 425, "symmetry": "B", "area_percent_of_strongest": "<1", "kinetic_energy_and_motion": "S 66%, Ge 33%; stretches Ge–S antisymmetrically"}, {"frequency_cm-1": 427, "symmetry": "A", "area_percent_of_strongest": 25, "kinetic_energy_and_motion": "S 65%, Ge 34%; stretches Ge–S antisymmetrically"}], "optical_modes_by_where_symmetry_allows_them": {"Raman and infrared": "20A + 19B"}, "mean_electronic_permittivity": 4.54}, "ground_state": {"method": "r²SCAN+rVV10", "program": "dft", "energy_above_hull_meV_per_atom": 0, "magnetic_order": "none"}, "notes_on_the_results": {"notes": ["The line at 384 cm⁻¹ is 89% as strong as the strongest, so a small error could make them change places.", "In the vibration at 380 cm⁻¹, with the largest move of an atom taken as 0.1 Å, the first-order changes of length include −0.06 to +0.13 Å for Ge–S (2.18 to 2.22 Å long, and changing most at 2.21), −0.04 to +0.02 Å for Y–S (2.78 to 2.95 Å long, and changing most at 2.82) and −0.06 to +0.03 Å for K–S (3.16 to 3.64 Å long, and changing most at 3.16).", "For the three strongest lines, the sites with at least 15% of the kinetic energy are: S4 (52%), Ge (19%) and S1 (19%) in the A line at 380 cm⁻¹; S3 (59%) and S1 (16%) in the A line at 384 cm⁻¹; S4 (43%), Ge (27%) and S3 (16%) in the B line at 382 cm⁻¹. An element's sites are numbered in the structure's order.", "With a least direct gap of only 2.87 eV in r²SCAN+rVV10, the Raman strengths are rough, and in our test a gap of 1.2 eV gave ZnO the wrong strongest line. They grow fast as a gap narrows, so any error in the gap shows in them, and a laser of 2.33 eV that is near the real gap, or above it, gives other strengths, by resonance.", "Polar modes are given at their transverse frequencies, with only the Raman area that is scattered within about 15 cm⁻¹ of those. Their longitudinal and oblique waves scatter at other frequencies, up to 448 cm⁻¹, and are left out of the lines, the total and the shares."]}, "run_times": {"this_property": ["r²SCAN+rVV10 finite-difference Γ-point phonons with their ground state (14 atoms, 48 k-points): 2.2 min on 16 vCPUs (AMD EPYC).", "r²SCAN DFPT permittivity and Born charges with their ground state (14 atoms, 48 k-points, further k-points of its own for the field's response): 24 s on 16 vCPUs (AMD EPYC).", "r²SCAN DFPT Raman tensors and χ⁽²⁾ with their ground state (14 atoms, 48 k-points, further k-points of its own for the field's response): 3.2 min on 16 vCPUs (AMD EPYC).", "Together these used 94 vCPU-minutes."]}}